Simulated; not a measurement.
{"what": "The passage of one Sn atom through monolayer 1T-HfS₂ with two S vacancies, one in each face and as close as they can be.", "series": ["Metals through monolayer 1T-HfS₂ with two S vacancies, one in each face and as close as they can be (the metal changes)", "Sn through openings in monolayer 1T-HfS₂ (the opening changes)", "Sn through sheets with two chalcogen vacancies, one in each face and as close as they can be (the sheet changes)"], "method": "Plane-wave PAW DFT in our DFT code, with a smooth cutoff about 330 eV, Gaussian smearing of 0.01 eV, a dipole correction and a search for lower electronic states at each minimum and top. Structures, and every value that names no other method, are from r²SCAN+rVV10 on Γ alone, at its own lattice constant. The values of HSE06+rVV10, rev-vdW-DF2, RPBE are single points at those structures, and not their own minima or saddles. HSE06's rVV10 has our DFT code's own fitted damping. RPBE has no dispersion. Each value under energies includes the change that r²SCAN+rVV10 gave on a Γ-centred 3×3 k-mesh. The periodic cell is neutral, with one guest, and the sheet free-standing, with no substrate, metal film or field. Energies are static, with no zero-point or thermal terms, and with collinear spin and no spin–orbit coupling.", "search": "The learned potential PET-MAD-S 1.6 proposed the structures: it dropped the atom on up to ten spots of each face (or of one, where they're alike) and put it at 16 random places in the sheet, all within 3.4 Å of the defect's middle, and relaxed 8 ways through, of which 2 had their minima relaxed in DFT. The minima and tops given here were then relaxed in r²SCAN+rVV10, with every atom free and the cell fixed, the tops by a climbing elastic band. The atom was also dropped into the widest channel in r²SCAN+rVV10 itself. The path is the lowest over all those hops, which may be joined through copies by symmetry. Hops that looked far lower than the highest weren't climbed. No path was tried on which the atom stays behind in place of one of the sheet's, so a lower route may exist. The landings and the path were chosen on the coarser k-mesh. In choosing the deepest minimum, one more within 0.15 eV of the lowest was also compared on the finer one.", "lab_check": "The barriers are unchecked, as we found no measured one for a metal's passage through a known opening. Against related measurements, mostly on supported sheets or bulk crystals, r²SCAN+rVV10 missed two of our marks. Taking a top under the free atom's energy plus 0.3 eV as passable, it gave 4 of 5 reported outcomes (3 of them inferred with DFT's help), but not the only one that was blocked, Au at bilayer silica. For K on graphene it gave a binding 46% (0.46 eV) stronger, and a height just over 7% lower, than those on graphite, against marks of 25% and 7%. It met our marks on 6 bond lengths in graphene's holes (1.2% off on average; 4 are EXAFS fits of N-doped carbon powders) and on adatoms' sites and magnetism (5 of 6 right, but not Co's site).", "known_errors": "The search can miss a lower path or minimum. A second one, with other random starts and twice the effort, moved 5 of 58 random cases' barriers by over 0.1 eV: one down by 0.4 eV (53%), and four up by 8 to 14%. Another learned potential led DFT to a barrier over 0.1 eV lower in 2 of 27 (by 4 to 5%), and to such a deeper minimum in 1 of 28 (by 7% of its binding). Cells about twice as large moved 10 barriers by 0.05 eV on average (1.5% of their mean, but 45% of the smallest), and their binding energies by up to 7%, though the cases that depend most on the k-mesh weren't among them. In 4 cases VASP, on the same structures, differed by up to 0.02 eV in the barrier (at most 8%) and up to 0.13 eV in the binding energy (29% of that one).", "definitions": "A minimum counts if the guest has pulled none of the sheet's atoms from its place and lies within 4.2 Å of the defect's axis, or else only where no other was found. A landing is the lowest such one that an atom dropped from that side relaxed into, which can lie within the sheet, or at which the proposed paths stopped at over 1.9 Å from the middle on that side, if the way from there has the same top. A barrier is the path's top over that landing, so it leaves out the energy to get away again afterwards. The binding energy is the free atom's and the empty sheet's, less that of the deepest minimum that counts, which needn't lie on the path. A height is over the sheet's middle plane, as that lies about the atom. The solid metal is β-Sn.", "doubts": ["Some of these results are doubtful; see the notes after them."], "empty_sheet": {"cell": "Hf16S30", "unstrained_lattice_constant_A": 3.633, "faces_are_alike": true, "widest_straight_channel_radius_to_the_nuclei_A": 2.2, "cell_moment_muB": {"r²SCAN+rVV10": 2.0, "HSE06+rVV10": 2.0, "rev-vdW-DF2": 2.0, "RPBE": 2.0}, "about_the_moments": "On the finer k-mesh r²SCAN+rVV10 gives the cell 1.78 μB, so these moments, and the splitting of any levels, come partly from the coarser one.", "highest_filled_and_lowest_empty_level_from_the_upper_vacuum_eV": {"r²SCAN+rVV10": [-5.05, -4.95], "HSE06+rVV10": [-5.07, -4.81]}, "about": "This is the lowest form that was found from starts near the plain cut. One whose atoms have hopped to other sites could be lower.", "largest_move_as_the_opening_relaxed_A": 0.38}, "free_atom_moment_muB": {"r²SCAN+rVV10": 2.0, "HSE06+rVV10": 2.0, "rev-vdW-DF2": 2.0, "RPBE": 2.0}, "outcome": "In r²SCAN+rVV10 the cell's moment is 4 μB at the upper landing and 2 at the top, so the barrier assumes that the spin changes freely on the way. In r²SCAN+rVV10 the opening holds the atom 1.3 eV more tightly than the perfect sheet does, so getting away costs more than passing.", "energies": {"barrier_from_above_eV": {"r²SCAN+rVV10": 0.94, "HSE06+rVV10": 0.75, "rev-vdW-DF2": 0.87, "RPBE": 1.14}, "binding_energy_eV": {"r²SCAN+rVV10": 3.25, "HSE06+rVV10": 3.38, "rev-vdW-DF2": 3.01, "RPBE": 2.34}, "top_over_the_free_atom_eV": {"r²SCAN+rVV10": -2.31, "HSE06+rVV10": -2.64, "rev-vdW-DF2": -2.14, "RPBE": -1.2}, "deepest_minimum_over_the_solid_metal_eV": {"r²SCAN+rVV10": 0.14}, "top_over_the_solid_metal_eV": {"r²SCAN+rVV10": 1.08}, "deepest_minimum_over_an_adatom_on_the_perfect_sheet_eV": {"r²SCAN+rVV10": -1.31, "HSE06+rVV10": -1.5, "rev-vdW-DF2": -0.76, "RPBE": -0.74}, "top_over_an_adatom_on_the_perfect_sheet_eV": {"r²SCAN+rVV10": -0.37, "HSE06+rVV10": -0.75, "rev-vdW-DF2": 0.11, "RPBE": 0.4}}, "agreement": {"barrier_from_above": "The 4 functionals span 0.39 eV (41% of r²SCAN+rVV10's value), and agree on the sign.", "binding_energy": "The 4 functionals span 1.04 eV (32% of r²SCAN+rVV10's value), and agree on the sign.", "top_over_the_free_atom": "The 4 functionals span 1.44 eV (62% of r²SCAN+rVV10's value), and agree on the sign."}, "rates": {"about": "log₁₀ of the passages a second of an atom at the upper landing, by Arrhenius's law with an assumed, and not calculated, attempt frequency of 10¹³ per second. It leaves out getting away on the far side, and the atom's leaving by easier ways.", "at_100_C": {"r²SCAN+rVV10": 0.3, "HSE06+rVV10": 2.9, "rev-vdW-DF2": 1.2, "RPBE": -2.4, "spread_in_decades": 5.3}, "at_400_C": {"r²SCAN+rVV10": 6.0, "HSE06+rVV10": 7.4, "rev-vdW-DF2": 6.5, "RPBE": 4.5, "spread_in_decades": 2.9}}, "landing_from_above": {"height_A": 2.19, "nearest_neighbours_A": {"Hf": [3.04, 3.04, 3.18]}, "guest_hirshfeld_moment_muB": 0.99, "guest_bader_charge_e": -0.41, "largest_move_of_a_sheet_atom_A": 0.31, "cell_moment_muB": {"r²SCAN+rVV10": 4.0, "HSE06+rVV10": 4.0, "rev-vdW-DF2": 3.99, "RPBE": 4.0}, "about_the_moments": "On the finer k-mesh r²SCAN+rVV10 gives the cell 0.22 μB, so these moments, and the splitting of any levels, come partly from the coarser one.", "highest_filled_and_lowest_empty_level_from_the_upper_vacuum_eV": {"r²SCAN+rVV10": [-5.05, -4.95], "HSE06+rVV10": [-5.08, -4.8]}}, "top_of_the_path": {"height_A": 0.0, "nearest_neighbours_A": {"Hf": [2.65, 2.65, 3.19, 3.19]}, "guest_hirshfeld_moment_muB": 0.0, "guest_bader_charge_e": -0.53, "largest_move_of_a_sheet_atom_A": 0.83, "cell_moment_muB": {"r²SCAN+rVV10": 2.0, "HSE06+rVV10": 2.0, "rev-vdW-DF2": 2.0, "RPBE": 2.0}, "about_the_moments": "On the finer k-mesh r²SCAN+rVV10 gives the cell 1.11 μB, so these moments, and the splitting of any levels, come partly from the coarser one.", "highest_filled_and_lowest_empty_level_from_the_upper_vacuum_eV": {"r²SCAN+rVV10": [-5.19, -5.01], "HSE06+rVV10": [-5.24, -4.86]}, "energy_of_bending_the_sheet_alone_eV": 1.93}, "path": {"about": "From above to below, in r²SCAN+rVV10, without the finer mesh. Energies count from the landing from above, and the images' include the smearing's entropy.", "steps": [{"minimum_eV": 0.0, "height_A": 2.19, "nearest_neighbours_A": {"Hf": [3.04, 3.04, 3.18]}}, {"hop": "climbed", "top_eV": 0.66, "images_height_A": [2.19, 2.05, 1.52, 0.84, 0.0, -0.88, -1.48, -2.17, -2.19], "images_eV": [0.0, 0.16, 0.36, 0.5, 0.66, 0.49, 0.42, 0.15, 0.0], "images_cell_moment_muB": [4.0, 0.0, 0.0, 2.0, 2.0, 2.0, 2.0, 2.0, 4.0]}, {"minimum_eV": 0.0, "height_A": -2.19, "nearest_neighbours_A": {"Hf": [3.04, 3.04, 3.18]}}], "crosses_this_far_from_the_axis_A": 0.0}, "structures": {"about": "Cartesian positions in Å, from r²SCAN+rVV10, of the guest and of 24 of the sheet's atoms about its way.", "cell": [[14.533, 0.0, 0.0], [-7.267, 12.586, 0.0], [0.0, 0.0, 17.0]], "empty": ["Hf -1.06 1.83 0.00", "Hf -2.77 4.80 0.00", "S -0.89 3.70 1.48", "S -2.76 2.62 -1.48", "Hf 2.77 -4.80 0.00", "Hf 1.06 -1.83 0.00", "S 2.75 -2.62 1.48", "S 0.89 -3.70 -1.48", "Hf 2.98 1.72 -0.24", "S 4.49 0.56 1.36", "S 2.60 -0.50 -1.38", "Hf 0.92 4.74 -0.04", "S 2.73 3.61 1.36", "S 0.87 2.50 -1.38", "Hf 4.57 -1.57 -0.05", "S 4.68 2.70 -1.57", "S -4.68 -2.70 1.57", "Hf -4.57 1.57 0.05", "S -2.60 0.50 1.38", "S -4.49 -0.56 -1.36", "Hf -0.92 -4.74 0.05", "Hf -2.97 -1.72 0.24", "S -0.87 -2.50 1.38", "S -2.73 -3.61 -1.36"], "landing_from_above": ["Sn 0.86 0.49 2.24", "Hf -0.92 1.83 0.17", "Hf -2.76 4.78 -0.06", "S -0.90 3.81 1.51", "S -2.68 2.56 -1.41", "Hf 2.76 -4.78 -0.06", "Hf 1.13 -1.71 0.17", "S 2.85 -2.68 1.51", "S 0.88 -3.60 -1.41", "Hf 2.76 1.60 -0.05", "S 4.53 0.51 1.41", "S 2.65 -0.55 -1.40", "Hf 0.93 4.77 -0.06", "S 2.71 3.67 1.41", "S 0.85 2.57 -1.40", "Hf 4.59 -1.58 -0.06", "S 4.55 2.62 -1.46", "S -4.70 -2.71 1.56", "Hf -4.54 1.58 0.02", "S -2.64 0.49 1.41", "S -4.46 -0.57 -1.37", "Hf -0.90 -4.71 0.03", "Hf -2.98 -1.72 0.28", "S -0.90 -2.53 1.41", "S -2.73 -3.58 -1.37"], "top_of_the_path": ["Sn 0.00 0.00 0.00", "Hf -1.11 2.30 -0.68", "Hf -2.82 4.91 -0.16", "S -0.90 3.77 1.20", "S -3.10 2.87 -1.88", "Hf 2.82 -4.91 0.16", "Hf 1.11 -2.30 0.68", "S 3.09 -2.87 1.88", "S 0.90 -3.77 -1.20", "Hf 2.73 1.63 -0.19", "S 4.42 0.61 1.43", "S 2.47 -0.76 -1.05", "Hf 0.94 4.88 -0.17", "S 2.59 3.60 1.33", "S 1.03 2.85 -1.76", "Hf 4.54 -1.61 0.20", "S 4.54 2.60 -1.50", "S -4.54 -2.60 1.50", "Hf -4.54 1.61 -0.20", "S -2.47 0.76 1.05", "S -4.42 -0.61 -1.43", "Hf -0.94 -4.88 0.17", "Hf -2.73 -1.63 0.19", "S -1.03 -2.85 1.76", "S -2.59 -3.60 -1.33"]}, "notes_on_the_results": {"doubts": ["The finer k-mesh moved r²SCAN+rVV10's binding energy from 2.82 to 3.25 eV, so it probably depends on the cell's size too. On that mesh the guest leaves a band partly filled, which at this coverage costs an energy that a lone atom wouldn't pay.", "The finer k-mesh moved r²SCAN+rVV10's barrier from 0.65 to 0.94 eV, so it probably depends on the cell's size too. On that mesh the guest leaves a band partly filled, which at this coverage costs an energy that a lone atom wouldn't pay."]}, "run_times": ["relaxation with r²SCAN+rVV10 in our DFT code (3 atoms): 8 s on 8 vCPUs (AMD EPYC).", "starting structures, relaxed by the learned potential PET-MAD-S 1.6 (46 atoms): 45 s on 4 vCPUs (AMD EPYC).", "r²SCAN+rVV10 relaxations in our DFT code, with searches for lower electronic states, 21 runs (46 to 47 atoms): 139 to 911 s each on 16 vCPUs (AMD EPYC, AMD EPYC 9755, Intel Xeon).", "a search for resting places and paths, by the learned potential PET-MAD-S 1.6 (47 atoms): 200 s on 8 vCPUs (Intel Xeon).", "r²SCAN+rVV10 climbing elastic band in our DFT code, with a search for lower electronic states at its top, 2 runs (47 atoms): 929 to 1,219 s each on 16 vCPUs (Intel Xeon).", "single points in our DFT code, with searches for lower electronic states, by r²SCAN+rVV10, rev-vdW-DF2, RPBE, 6 runs (1 to 47 atoms): 109 to 1,079 s each on 16 vCPUs (AMD EPYC, Intel Xeon, Intel Xeon 6975P-C).", "HSE06+rVV10 single point in our DFT code, started from r²SCAN+rVV10's, with searches for lower electronic states, 3 runs (47 atoms): 26 to 33 s each on one H100.", "single points in our DFT code, with searches for lower electronic states, by r²SCAN+rVV10 (46 atoms): 184 s on 16 vCPUs (AMD EPYC).", "HSE06+rVV10 single point in our DFT code, started from r²SCAN+rVV10's, with searches for lower electronic states, 2 runs (1 to 46 atoms): 22 to 52 s each on one H200.", "r²SCAN+rVV10 relaxation of the solid metal in our DFT code (2 atoms): 19 s on 8 vCPUs (AMD EPYC)."]}